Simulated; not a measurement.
{"formula": "Ba2AgAu6Bi", "space_group": "C2/m", "property": "plasma frequency and Fermi velocity", "method": {"name": "r²SCAN", "program": "The DFT code and BoltzTraP2 26.3.1", "known_error": "In our tests on 28 metals, its plasma frequencies missed the measured ones by 13% in the median and were mostly too high, most of all in the magnets Fe and FeSn, at 1.7 and 2.6 times the measured."}, "notes": ["BoltzTraP2 interpolated the bands from 1566 irreducible k-points. The sums over the Fermi surface are at 300 K, without spin–orbit coupling. The plasma frequency is Drude's, unscreened. All electrons are taken to have one mean free path λ, which isn't calculated. Correlations that make electrons heavier are left out."], "values": {"plasma_frequency_eV": 3.2, "rms_fermi_velocity_1e5_m_per_s": 5.72, "resistivity_times_mean_free_path_1e-16_ohm_m2": 30.0, "lowest_plasma_frequency_eV": 1.94, "highest_plasma_frequency_eV": 3.76, "resistivity_times_mean_free_path_along_best_axis_1e-16_ohm_m2": 22.5, "resistivity_times_mean_free_path_along_worst_axis_1e-16_ohm_m2": 64.7}, "structure": {"cell": {"a": 13.587, "b": 5.532, "c": 9.785, "beta": 133.45}, "sites": [["Ba", "4i", 0.4634, 0, 0.2081], ["Ag", "2a", 0, 0, 0], ["Au", "4i", 0.1701, 0, 0.4133], ["Au", "8j", 0.2374, 0.2514, 0.2365], ["Bi", "2c", 0, 0, 0.5]], "relaxed_in": "r²SCAN", "starting_structure": "a calculated one from the Alexandria database"}, "ground_state": {"method": "r²SCAN", "program": "dft", "energy_above_hull_meV_per_atom": 118, "magnetic_order": "none"}, "notes_on_the_results": {"notes": ["The plasma frequency is 3.76 eV at 10° from the normal to the bc plane, 3.57 along b and 1.94 at 10° from c, with a root mean square of 3.20. On their own k-mesh, these sums have 0.32 states per eV and atom at the Fermi level.", "The resistivity times λ is 22.5 × 10⁻¹⁶ Ω m² at 13° from the normal to the bc plane, 24.9 along b and 64.7 at 13° from c, with a harmonic mean of 30.0."]}, "run_times": {"this_property": ["r²SCAN single point with band energies, 8 runs (10 atoms, 160 k-points): from 19 s (bands at 86 k-points) to 61 s (bands at 783 k-points) on 16 vCPUs, summing to 5.0 min.", "BoltzTraP2, band interpolation and Boltzmann transport, 4 runs (10 atoms, 4 bands): from 2 s (86 irreducible k-points) to 13 s (1,566 irreducible k-points) on 4 vCPUs (AMD EPYC), summing to 23 s.", "Together these used 82 vCPU-minutes."]}}